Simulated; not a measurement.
{"formula": "LuMnO3", "space_group": "Pnma", "property": "Bader charges", "method": {"name": "r²SCAN+U (U = 1.7 eV on Mn), with Bader's analysis of the density", "program": "our DFT code", "known_error": "In our tests on over 100 crystals, our DFT code's and VASP's mean charges of an element differed by 0.01 e in the median, and by about 0.3 e at most, in perchlorates, where our DFT code's match a calculation with all the electrons."}, "notes": ["A Bader charge is not an oxidation state: in a salt it's usually smaller, and in an alloy it also counts how the atoms share the space.", "Our own script averages the atoms' charges, and gives any maximum of the density on a bond between two like atoms of a non-metal or metalloid to those atoms.", "The remaining notes are on the crystal's structure and ground state.", "A real form can lie above another if it is made at high pressure or temperature. DFT can also misrank two forms, as r²SCAN puts rutile above anatase, and hcp Co above bcc.", "In our tests on oxides, the gap in r²SCAN with a U missed measured ones by 0.5 eV on average, and was about as often too wide as too narrow.", "r²SCAN+U can choose the wrong magnetic order, or give one to a crystal that really has none."], "values": {"mean_charges_e": {"Lu": 2.21, "Mn": 1.8, "O": -1.34}, "mean_basin_volumes_Å3": {"Lu": 11.5, "Mn": 7.7, "O": 12.0}}, "structure": {"cell": {"a": 5.775, "b": 7.327, "c": 5.205}, "sites": [["Lu", "4c", 0.0849, 0.25, 0.4808], ["Mn", "4a", 0, 0, 0], ["O", "4c", 0.4536, 0.25, 0.6252], ["O", "8d", 0.1707, 0.5586, 0.6974]], "relaxed_in": "r²SCAN+U (U = 1.7 eV on Mn)", "starting_structure": "a calculated one from the Materials Project"}, "ground_state": {"method": "r²SCAN+U", "program": "our DFT code", "energy_above_hull_meV_per_atom": 34, "magnetic_order": "ferromagnetic"}, "notes_on_the_results": {"notes": ["The remaining notes are on the crystal's structure and ground state.", "The crystal lies 34 meV per atom above another structure of this formula, a measured one (COD 2200582) in space group P6_3cm.", "The gap depends on the magnetic order: on the k-points of the final runs in r²SCAN+U, an order with opposed spins at +4.3 meV per Mn has a gap about 0.8 eV wider than the given order's."]}, "run_times": {"this_property": ["Our DFT code, r²SCAN+U single point with Bader charges (20 atoms, 192 k-points, spin-polarised): 52 s on 16 vCPUs (AMD EPYC)."]}}